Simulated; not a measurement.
{"formula": "CrSn2O5", "space_group": "P-1", "property": "electric field gradients and quadrupole couplings", "method": {"name": "r²SCAN+U (U = 1 eV on Cr)", "program": "dft", "known_error": "In our tests on 74 crystals, none a known magnet or with a U, 83 quadrupole couplings lay typically 10% from the measured ones, but small ones can be far off, and in four salts with nearly degenerate d orbitals Fe's Mössbauer splittings were mostly 1.6 to 3 times too large."}, "notes": ["The gradients are for atoms at rest. Vzz is the tensor's principal value of largest size. A coupling is the size of eQVzz/h, for the isotope's tabulated quadrupole moment Q (Stone, IAEA, INDC(NDS)-0833, 2021). A site's number counts its element's sites in the structure's order.", "Spin–orbit coupling is left out, which can move the gradients at and beside Sn. In our tests it moved some heavy elements' by next to nothing, and Bi's in Bi₂Se₃ by over half.", "The gradients are those of the magnetic state, whose order, uneven filling of the orbitals or slight distortion can give a site a gradient or an asymmetry that the structure's symmetry forbids. Where it makes a site's atoms differ, the largest is given. An NQR line leaves out the hyperfine field of that order, which would split it.", "The remaining notes are on the crystal's structure and ground state.", "r²SCAN+U can choose the wrong magnetic order, or give one to a crystal that really has none.", "With a U, an order of the d orbitals can distort a crystal far more than it really does."], "caution": "Some of these results are doubtful; see the notes after them.", "structure": {"cell": {"a": 5.45, "b": 5.788, "c": 7.447, "alpha": 107.42, "beta": 94.76, "gamma": 114.88}, "sites": [["Cr", "1a", 0, 0, 0], ["Cr", "1b", 0, 0, 0.5], ["Sn", "2i", 0.3609, 0.7314, 0.2777], ["Sn", "2i", 0.3641, 0.7373, 0.783], ["O", "2i", 0.0196, 0.3668, 0.1611], ["O", "2i", 0.2334, 0.0085, 0.2327], ["O", "2i", 0.2657, 0.8409, 0.5479], ["O", "2i", 0.3426, 0.3728, 0.6472], ["O", "2i", 0.4322, 0.1725, 0.9373]], "relaxed_in": "r²SCAN+U (U = 1 eV on Cr)", "starting_structure": "a calculated one from the Open Quantum Materials Database"}, "values": {"sites": {"Cr1": {"Vzz_1e21_V_per_m2": -1.91, "asymmetry": 0.33, "isotope": "53Cr", "quadrupole_coupling_size_MHz": 6.93, "highest_NQR_line_MHz": 3.53}, "Cr2": {"Vzz_1e21_V_per_m2": -4.68, "asymmetry": 0.31, "isotope": "53Cr", "quadrupole_coupling_size_MHz": 17.0, "highest_NQR_line_MHz": 8.62}, "Sn1": {"Vzz_1e21_V_per_m2": 6.23, "asymmetry": 0.55}, "Sn2": {"Vzz_1e21_V_per_m2": -3.25, "asymmetry": 0.52}, "O1": {"Vzz_1e21_V_per_m2": -9.88, "asymmetry": 0.84, "Vzz_axis": "at 86° to its shortest bond (to Sn)", "isotope": "17O", "quadrupole_coupling_size_MHz": 6.12, "highest_NQR_line_MHz": 1.66}, "O2": {"Vzz_1e21_V_per_m2": -7.12, "asymmetry": 0.48, "Vzz_axis": "at 57° to its shortest bond (to Cr)", "isotope": "17O", "quadrupole_coupling_size_MHz": 4.41, "highest_NQR_line_MHz": 1.27}, "O3": {"Vzz_1e21_V_per_m2": 4.8, "asymmetry": 0.83, "Vzz_axis": "at 74° to its shortest bond (to Cr)", "isotope": "17O", "quadrupole_coupling_size_MHz": 2.97, "highest_NQR_line_MHz": 0.809}, "O4": {"Vzz_1e21_V_per_m2": -9.82, "asymmetry": 0.76, "Vzz_axis": "at 87° to its shortest bond (to Sn)", "isotope": "17O", "quadrupole_coupling_size_MHz": 6.08, "highest_NQR_line_MHz": 1.67}, "O5": {"Vzz_1e21_V_per_m2": -5.49, "asymmetry": 0.76, "Vzz_axis": "at 68° to its shortest bond (to Sn)", "isotope": "17O", "quadrupole_coupling_size_MHz": 3.4, "highest_NQR_line_MHz": 0.937}}}, "ground_state": {"method": "r²SCAN+U", "program": "dft", "energy_above_hull_meV_per_atom": 206, "magnetic_order": "antiferromagnetic"}, "notes_on_the_results": {"notes": ["By Löwdin's projections, O1's p orbital along the axis of Vzz holds 1.86 electrons, and the two across it 1.62 each on average; O2's p orbital along the axis of Vzz holds 1.81 electrons, and the two across it 1.64 each on average; O4's p orbital along the axis of Vzz holds 1.86 electrons, and the two across it 1.62 each on average. These counts move charge from anions to cations, so they compare only between sites with like neighbours, and to about 0.03 electron. In our tests such counts followed large changes of a gradient, but not always those of about 10%.", "At Cr1, Cr2, Sn1 and Sn2, a coarser mesh of k-points may change the gradient by up to a quarter, or by 0.04 × 10²¹ V/m² where it is small.", "Where the asymmetry is near 1, Vzz's sign and axis say little.", "The remaining notes are on the crystal's structure and ground state.", "The crystal's relaxation began in space group C2/c with 16 atoms in the primitive cell, and didn't keep that symmetry.", "The electrons with a U may settle in several states, and this is the lowest that a search found in this cell.", "The ground state's Fermi level lies about 1.0 eV above a gap of about 0.4 eV, with 4 electrons between them for every 32 atoms.", "The crystal comes out as a metal with its U, which suits insulators: a U favours moments, and an order of charges or orbitals that would open a gap can be missed."]}, "run_times": {"this_property": ["r²SCAN+U single point with electric field gradients, 2 runs (32 atoms, spin-polarised): 2.0 min (140 k-points) and 6.5 min (288 k-points) on 16 vCPUs (AMD EPYC).", "r²SCAN+U single point (32 atoms, 240 k-points, spin-polarised): 3.7 min on 16 vCPUs (AMD EPYC).", "Together these used 3.3 vCPU-hours."]}}